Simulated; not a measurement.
{"formula": "AuBi3", "space_group": "P2_1/m", "property": "one free layer's structure and bands, and the energy to peel it off the crystal", "method": {"name": "r²SCAN+rVV10", "program": "dft", "known_error": "In our tests its exfoliation energies lay within the wide scatter of measurements for three crystals and 35% under the one measurement for a fourth, and of gapless layers only graphene has been compared, whose work function it put 0.3 eV too low."}, "notes": ["Energies are for each Å² that the layer has in the crystal.", "The layer's values leave out spin–orbit coupling.", "The layer was relaxed with about 14 Å of vacuum between its images, keeping its symmetry, and wasn't tested for distortions or unstable vibrations. Its cell is converged to about 0.3% by its stress, with any steps made between relaxations in fixed cells.", "The space group and the ground state are the bulk crystal's, as are the sizes of the errors in the later notes, though their warnings about the method hold for the layer too."], "caution": "Some of these results are doubtful; see the notes after them.", "structure": {"free_layer": {"layer_group_in_its_standard_setting": "p2_1/m11", "cell": {"a": 4.073, "b": 9.124, "gamma": 90.0}, "columns": ["element", "x", "y", "height_Å"], "atoms": [["Au", 0.75, 0.1987, -1.055], ["Au", 0.25, 0.8013, 1.055], ["Bi", 0.25, 0.3956, -2.002], ["Bi", 0.25, 0.9732, -1.343], ["Bi", 0.75, 0.6647, -0.993], ["Bi", 0.25, 0.3353, 0.993], ["Bi", 0.75, 0.0268, 1.343], ["Bi", 0.75, 0.6044, 2.002]], "relaxed_in": "r²SCAN+rVV10"}, "bulk_crystal": {"cell": {"a": 6.677, "b": 4.031, "c": 8.711, "beta": 103.38}, "sites": [["Au", "2e", 0.2343, 0.25, 0.1826], ["Bi", "2e", 0.4165, 0.25, 0.7039], ["Bi", "2e", 0.7968, 0.25, 0.06], ["Bi", "2e", 0.8337, 0.25, 0.5876]], "relaxed_in": "r²SCAN+rVV10", "starting_structure": "a calculated one from the Alexandria database"}}, "values": {"exfoliation_energy_meV_per_Å2": 44.7, "exfoliation_energy_meV_per_atom": 218, "exfoliation_energy_without_relaxing_the_layer_meV_per_Å2": 56.2, "layer_band_gap_eV": 0.0, "layer_states_at_fermi_level_per_eV_per_atom": 0.47, "layer_work_function_eV": 3.68, "layer_magnetic_order": "none", "layer_thickness_between_outermost_nuclei_Å": 4.0, "layer_strain_when_freed_percent": {"least": -5.7, "greatest": 1.0}, "layer_spacing_in_the_crystal_Å": 5.85, "shortest_contact_between_layers_Å": 3.42}, "ground_state": {"method": "r²SCAN+rVV10", "program": "dft", "energy_above_hull_meV_per_atom": 71, "magnetic_order": "none"}, "notes_on_the_results": {"notes": ["The layer changes its shape when it's freed, with atoms moving by up to 0.8 Å.", "The shortest contact between the crystal's layers is Bi–Bi, which may be partly a chemical bond, unlike those in the van der Waals crystals of our tests.", "The remaining notes are on the crystal's structure and ground state.", "Learned potentials relaxed some other structures of this formula and put them higher, and DFT didn't calculate them, so one may still be lower."]}, "run_times": {"this_property": ["r²SCAN+rVV10 single point, 13 runs (8 atoms): from 10 s (84 k-points, cell with vacuum) to 36 s (1,008 k-points) on 16 vCPUs, summing to 4.6 min.", "r²SCAN+rVV10 relaxation in a fixed cell, 9 runs (8 atoms, 84 k-points, cell with vacuum): from 20 s (5 steps) to 31 s (9 steps) on 16 vCPUs (AMD EPYC), summing to 3.8 min.", "r²SCAN+rVV10 single point with band energies (8 atoms, 84 k-points, bands at 117 k-points, cell with vacuum): 17 s on 16 vCPUs (AMD EPYC).", "Together these used 2.3 vCPU-hours."]}}